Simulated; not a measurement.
{"formula": "CrSb2F12", "space_group": "P-1", "property": "one free layer's structure and bands, and the energy to peel it off the crystal", "method": {"name": "r²SCAN+U+rVV10 (U = 1 eV on Cr), with HSE06 for the gap that is marked so", "program": "dft", "known_error": "Layers with moments or a Hubbard U are all but untested against measurement, and in our tests of r²SCAN+rVV10 on others its exfoliation energies lay within the wide scatter of measurements for three crystals and 35% under the one measurement for a fourth, the gaps of 11 monolayers were on average a fifth narrower than tunnelling spectra give on a substrate (which itself narrows them), and the ionisation energies of three dichalcogenides were within 0.15 eV of the usual values on a substrate, so that with the narrow gaps their affinities came out 0.4 to 0.6 eV too large, while wide-gap BN's ionisation energy was 1.5 eV too small. Those tests were all without HSE06."}, "notes": ["Here k is in the reciprocal vectors of the layer's cell.", "The layer's gap and levels depend on the Hubbard U, and on the program: in our tests on three such layers, two programs' gaps differed by 0.03 to 0.5 eV.", "The layer's other figures leave out spin–orbit coupling.", "The free layer keeps the order of spins that it has within the crystal, and no other was tried.", "The shortest contact between the crystal's layers is F–F.", "The layer was relaxed with about 14 Å of vacuum between its images, keeping its symmetry, and wasn't tested for distortions or unstable vibrations. Its cell is converged to about 0.3% by its stress, with any steps made between relaxations in fixed cells.", "The space group and the ground state are the bulk crystal's, as are the sizes of the errors in the later notes, though their warnings about the method hold for the layer too.", "The remaining notes are on the crystal's structure and ground state.", "In our tests on five chlorides and bromides, the gap in r²SCAN with a U was up to 1.5 eV too narrow. We have tested no fluoride, whose gap may be several eV too narrow.", "r²SCAN+U+rVV10 can choose the wrong magnetic order, or give one to a crystal that really has none."], "caution": "Some of these results are doubtful; see the notes after them.", "structure": {"free_layer": {"layer_group_in_its_standard_setting": "p-1", "cell": {"a": 4.971, "b": 5.338, "gamma": 114.31}, "columns": ["element", "x", "y", "height_Å", "moment_within_its_sphere_μB"], "atoms": [["Cr", 0.0, 0.0, 0.0, 3.16], ["Sb", 0.6953, 0.3883, -2.195, 0.0], ["Sb", 0.3047, 0.6117, 2.195, 0.0], ["F", 0.944, 0.5233, -3.643, 0.0], ["F", 0.414, 0.0931, -3.099, 0.0], ["F", 0.5037, 0.6222, -2.358, 0.0], ["F", 0.9186, 0.1749, -1.67, 0.01], ["F", 0.9842, 0.6759, -1.058, 0.01], ["F", 0.4862, 0.2458, -0.553, 0.01], ["F", 0.5138, 0.7542, 0.553, 0.01], ["F", 0.0158, 0.3241, 1.058, 0.01], ["F", 0.0814, 0.8251, 1.67, 0.01], ["F", 0.4963, 0.3778, 2.358, 0.0], ["F", 0.586, 0.9069, 3.099, 0.0], ["F", 0.056, 0.4767, 3.643, 0.0]], "relaxed_in": "r²SCAN+U+rVV10 (U = 1 eV on Cr)"}, "bulk_crystal": {"cell": {"a": 4.992, "b": 5.357, "c": 8.465, "alpha": 74.78, "beta": 89.08, "gamma": 65.21}, "sites": [["Cr", "1a", 0, 0, 0], ["Sb", "2i", 0.255, 0.5174, 0.7315], ["F", "2i", -0.0098, 0.7421, 0.8685], ["F", "2i", 0.0276, 0.2621, 0.4481], ["F", "2i", 0.0434, 0.2761, 0.7963], ["F", "2i", 0.4443, 0.7568, 0.7119], ["F", "2i", 0.5005, 0.7219, 0.0647], ["F", "2i", 0.4794, 0.7344, 0.3735]], "relaxed_in": "r²SCAN+U+rVV10 (U = 1 eV on Cr)", "starting_structure": "a guess, made by putting other elements into another crystal's structure, and relaxing or resizing it with learned potentials"}}, "values": {"exfoliation_energy_meV_per_Å2": 17.8, "exfoliation_energy_meV_per_atom": 29, "layer_band_gap_eV": 1.55, "layer_gap_is_direct": null, "layer_least_direct_gap_within_one_spin_eV": 1.57, "layer_least_direct_gap_at": "k = (0, 0.5)", "layer_band_gap_hse06_eV": 2.94, "layer_band_gap_with_spin_orbit_eV": 1.55, "layer_ionisation_energy_eV": 7.06, "layer_electron_affinity_eV": 5.5, "layer_magnetic_order": "ferromagnetic", "layer_net_moment_μB_per_formula_unit": 4.0, "layer_thickness_between_outermost_nuclei_Å": 7.29, "layer_strain_when_freed_percent": {"least": -0.7, "greatest": 0.3}, "layer_spacing_in_the_crystal_Å": 8.12, "shortest_contact_between_layers_Å": 2.77}, "ground_state": {"method": "r²SCAN+U+rVV10", "program": "dft", "energy_above_hull_meV_per_atom": 80, "magnetic_order": "ferromagnetic", "kind_of_order_is_decided_in_this_method": false}, "notes_on_the_results": {"notes": ["The layer's gap comes out indirect, with its valence top at Γ and its conduction bottom at k = (0, 0.5), but by under 0.1 eV, too little for the method to settle.", "In HSE06, by the DFT code, at the same positions and without spin–orbit coupling, the layer's gap is 2.94 eV. The crystal's gap in HSE06 is 2.67 eV.", "In the DFT code's r²SCAN+U+rVV10, the layer's gap is 1.55 eV with spin–orbit coupling and 1.55 eV without. The run with the coupling was started with the spins along the layer's normal.", "Its electrons with a Hubbard U keep the orbitals that they fill in the crystal.", "The remaining notes are on the crystal's structure and ground state.", "The magnetic order is undecided, since the lowest states are too close to rank with confidence.", "The gap depends on the order: in r²SCAN+U+rVV10 and on the same k-points, another state, with opposed spins and no net moment, has a gap that is 0.09 eV wider."]}, "run_times": {"this_property": ["r²SCAN+U+rVV10 single point, 9 runs (15 atoms, spin-polarised): from 11 s (100 k-points) to 25 s (25 k-points, cell with vacuum) on 16 vCPUs (AMD EPYC), summing to 2.4 min.", "r²SCAN+U+rVV10 relaxation in a fixed cell, 5 runs (15 atoms, 25 k-points, spin-polarised, cell with vacuum): from 25 s (5 steps) to 30 s (6 steps) on 16 vCPUs (AMD EPYC), summing to 2.3 min.", "r²SCAN+U+rVV10 single point with band energies, 5 runs (15 atoms, spin-polarised, cell with vacuum): from 17 s (16 k-points, bands at 20 k-points) to 53 s (25 k-points, bands at 83 k-points) on 16 vCPUs (AMD EPYC), summing to 2.7 min.", "HSE06 single point with band energies (15 atoms, 20 k-points, bands at 3 k-points, spin-polarised, cell with vacuum): 44 s on 32 vCPUs (AMD EPYC).", "HSE06 single point with band energies (15 atoms, 40 k-points, bands at 3 k-points, spin-polarised): 43 s on 16 vCPUs (AMD EPYC).", "r²SCAN+U+rVV10+SOC single point with band energies (15 atoms, 16 k-points, bands at 20 k-points, cell with vacuum): 39 s on 16 vCPUs (AMD EPYC).", "Together these used 2.7 vCPU-hours."]}}